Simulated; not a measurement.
{"formula": "Li8CoO6", "space_group": "P6_3cm", "property": "electric field gradients and quadrupole couplings", "method": {"name": "r²SCAN+U (U = 2.3 eV on Co)", "program": "dft", "known_error": "In our tests on 74 crystals, none a known magnet or with a U, 83 quadrupole couplings lay typically 10% from the measured ones, but small ones can be far off, and in four salts with nearly degenerate d orbitals Fe's Mössbauer splittings were mostly 1.6 to 3 times too large."}, "notes": ["The gradients are for atoms at rest. Vzz is the tensor's principal value of largest size. A coupling is the size of eQVzz/h, for the isotope's tabulated quadrupole moment Q (Stone, IAEA, INDC(NDS)-0833, 2021). A site's number counts its element's sites in the structure's order.", "The gradients are those of the magnetic state, whose order, uneven filling of the orbitals or slight distortion can give a site a gradient or an asymmetry that the structure's symmetry forbids. Where it makes a site's atoms differ, the largest is given. An NQR line leaves out the hyperfine field of that order, which would split it.", "The remaining notes are on the crystal's structure and ground state.", "In our tests on oxides, the gap in r²SCAN with a U missed measured ones by 0.5 eV on average, and was about as often too wide as too narrow.", "r²SCAN+U can choose the wrong magnetic order, or give one to a crystal that really has none."], "caution": "The crystal's structure or ground state is in some doubt; see the notes after the results.", "structure": {"cell": {"a": 5.475, "c": 10.711}, "sites": [["Li", "4b", "1/3", "2/3", 0], ["Li", "6c", 0.3135, 0, 0.139], ["Li", "6c", 0.3912, 0, 0.7788], ["Co", "2a", 0, 0, 0.4106], ["O", "2a", 0, 0, 0.2395], ["O", "4b", "1/3", "2/3", 0.1902], ["O", "6c", 0.3123, 0, 0.9575]], "relaxed_in": "r²SCAN+U (U = 2.3 eV on Co)", "starting_structure": "a calculated one from the Materials Project"}, "values": {"sites": {"Li1": {"Vzz_1e21_V_per_m2": -0.006, "asymmetry": 0.0, "isotope": "7Li", "quadrupole_coupling_size_MHz": 0.0055, "highest_NQR_line_MHz": 0.0027}, "Li2": {"Vzz_1e21_V_per_m2": -0.131, "asymmetry": 0.04, "isotope": "7Li", "quadrupole_coupling_size_MHz": 0.127, "highest_NQR_line_MHz": 0.064}, "Li3": {"Vzz_1e21_V_per_m2": 0.3, "asymmetry": 0.57, "isotope": "7Li", "quadrupole_coupling_size_MHz": 0.293, "highest_NQR_line_MHz": 0.154}, "Co": {"Vzz_1e21_V_per_m2": 4.16, "asymmetry": 0.0, "Vzz_axis": "along c (towards a neighbouring O)", "isotope": "59Co", "quadrupole_coupling_size_MHz": 42.3, "highest_NQR_line_MHz": 9.06}, "O1": {"Vzz_1e21_V_per_m2": 4.41, "asymmetry": 0.0, "isotope": "17O", "quadrupole_coupling_size_MHz": 2.73, "highest_NQR_line_MHz": 0.819}, "O2": {"Vzz_1e21_V_per_m2": 0.79, "asymmetry": 0.0, "isotope": "17O", "quadrupole_coupling_size_MHz": 0.492, "highest_NQR_line_MHz": 0.147}, "O3": {"Vzz_1e21_V_per_m2": 3.84, "asymmetry": 0.52, "isotope": "17O", "quadrupole_coupling_size_MHz": 2.38, "highest_NQR_line_MHz": 0.681}}}, "ground_state": {"method": "r²SCAN+U", "program": "dft", "energy_above_hull_meV_per_atom": 26, "magnetic_order": "ferromagnetic", "kind_of_order_is_decided_in_this_method": false}, "notes_on_the_results": {"notes": ["By Löwdin's projections, Co's d orbitals hold 6.88 electrons, and dxy + dx²−y² − (dxz + dyz)/2 − dz² is +0.02, with z along the axis of Vzz. These counts move charge from anions to cations, so they compare only between sites with like neighbours, and to about 0.03 electron. A positive imbalance makes Vzz more positive, but uneven p orbitals, which aren't counted, often outweigh it.", "The remaining notes are on the crystal's structure and ground state.", "Learned potentials relaxed some other structures of this formula and put them higher, and DFT didn't calculate them, so one may still be lower."]}, "run_times": {"this_property": ["r²SCAN+U single point with electric field gradients (30 atoms, 192 k-points, spin-polarised): 31 s on 16 vCPUs (AMD EPYC).", "r²SCAN+U single point (30 atoms, 192 k-points, spin-polarised): 35 s on 16 vCPUs (AMD EPYC).", "Together these used 18 vCPU-minutes."]}}